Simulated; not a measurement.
{"film": "Al3Ti", "face": "Al₃Ti(110)", "precursor": "Ti(N(CH3)2)3Cp", "co_reactants": ["AlI3", "H2"], "abbreviations": {"CpH": "cyclopentadiene, C5H6", "Cp": "cyclopentadienyl, C5H5"}, "about": "A calculated cycle of thermal atomic layer deposition (ALD), in growth on one face of the film itself, so it says nothing of nucleation on another material. Its values are calculated, and use a measurement only where they say so. The precursor and the process may never have been tried, and volatility wasn't calculated. * marks an adsorbed species, (g) a gas and (s) a solid. Formulas show which atoms are joined, and no multiple bonds.", "caveat": "In rev-vdW-DF2's tests of this slab with Cl, CO and an adatom, a finer k-mesh than the energies' moved an energy of adsorption by up to 0.03 eV (1.9%), a wider cell (where the site was the same) by 0.007 eV (0.5%), and more held layers by 0.07 eV (4.5%), where the percentages are of those energies' mean size.", "series": ["Thermal ALD on Al₃Ti(110) with AlI3 and then H2, in which the metal's precursor changes", "Thermal ALD on Al₃Ti(110) from Ti(N(CH3)2)3Cp, in which the co-reactant changes", "Thermal ALD from Ti(N(CH3)2)3Cp and AlI3 and then H2, in which the film or its face changes"], "conditions": "Ti(N(CH3)2)3Cp at 10 Pa for 2 s, then AlI3 at 100 Pa for 10 s, then H2 at 100 Pa for 10 s, each followed by 5 s in vacuum. Single AlI3 units are in equilibrium with larger molecules, which are taken to land as such units with no barrier.", "method": {"slab": "The slab was cut from the crystal at rev-vdW-DF2's lattice (a = 3.833, c = 8.610 Å), and is 8.1 Å thick, with its lowest 57% of atoms held and Al outermost. In rev-vdW-DF2 it had the lowest surface energy of 23 endings of 9 low-index faces that aren't polar, each in its smallest cell, at chemical potentials midway between those of the film's equilibria with its two neighbouring solids.", "dft": "Plane-wave PAW DFT in our DFT code. Each adsorbed fragment and each step was calculated alone on a slab about 11 to 14 Å wide. Learned potentials proposed poses and paths, and rev-vdW-DF2 gave the structures and the adsorbates' harmonic vibrations. r²SCAN+rVV10, optB88-vdW and RPBE are single points on those. optB88-vdW is close kin to rev-vdW-DF2, so their agreement shows little. RPBE has no dispersion, and can leave a molecule unbound on those structures, which acts as a false barrier to its landing, so its kinetics means little for bulky precursors.", "network": "The steps were listed by rule: the loss of each ligand, the scissions of small fragments, chosen transfers of H and of ligands, and the ways to volatile products. A step outside that list may be faster. A metal complex or silane that any of our cycles doses is taken only in the pose in which it lands, even where a step makes it on the face. Some have a form that is lower by 0.2 to about 2 eV, so such a step can be far too slow. A larger ligand breaks down only by the one or two routes that a rough search with the learned potential PET-MAD found easiest, and takes H in one order. That choice matters: for one Ru precursor, adding other cycles' carbon fragments cut the growth 7 to 600 times, and the precursor's own deposition thousands of times. The co-reactant by itself runs on all this cycle's steps, which depend on the precursor's ligands, so its own deposit, and whether growth counts as self-limited, can differ greatly between cycles on one face.", "rates": "Harmonic transition-state theory, on the adsorbates' own modes less a saddle's lowest, with those under 50 cm⁻¹ raised to that, and ideal gases with their full entropy. There's no tunnelling, and equivalent paths count once. Diffusion and a molecule's landing in its adsorbed state are assumed to have no barrier. An atom joins or leaves a solid, with no barrier, as a bare adatom. On a flat face a lone one usually lies well above the solid, so the last ligand may leave more easily at a real step or island. A metal atom can also do so with one of the face's O, as at a kink, and in a further run with one halogen. Either can give etching, which may or may not be real. Where DFT's layers of a compound film's own elements, or of Al or Zn, gather into islands, atoms also pass straight between those and the solids, which can speed etching as well as growth, though a step's values are a lone adatom's. Other atoms first have to leave theirs.", "simulation": "Our own mean-field rate equations, with 15 sites a nm² and nothing fitted to measurements, ran from the clean face for up to 100 cycles. Residues can go on building up for thousands, so even a growth that isn't marked as still changing may later fall, or stop. By-products never return, one with a metal, Si or B but no C or H leaves no faster than its vapour pressure in that functional allows (where it isn't also a reactant, and the calculated solids and 100 Pa of O2 can make it up; RPBE's is often many powers of ten above the others', and can give false etching), and the face keeps its structure. In a cycle, residues stay on top and block the face, and a solid that their chemical potentials favour is only noted. The precursor was also run by itself, on the steps that all its cycles on this face share, and once more with its metal's carbides, nitrides, oxides and phosphides free to grow and one atomic layer of the film within reach. Any carbon of its own can also become graphite, with no barrier, in a third such run, and in no other. In those three its own O, and its N except on a nitride, are crowded as its other fragments are. No other solid has a surface of its own, so the model can miss the growth of an oxide that ends a real window. The cycles ended sooner only where they repeated exactly, or were very slow to integrate. Any others are marked as still changing if their deposit varied by over 5% plus 0.005 atoms a nm² in the last 30, unless they swing. A swing's mean can depend on the time steps. The metal and each calculated compound of the film's two elements can grow, with no barrier to nucleation or to mixing, though a bare metal atom reaches a compound only through its pure solid, and one atomic layer of the earlier film can react in each cycle, or in the whole of a reactant's run by itself. Many windows rest on that depth. Bare foreign adatoms that are under 1e-20 a site name no solid, unless the face also holds islands of them, or bare carbon chains. A gas whose solids weren't calculated is assumed to have another halide's vapour pressure: TiI3 takes TiBr3's and TiI4 takes TiBr4's. In rev-vdW-DF2 at 300 °C, 37 pairs of one metal's like chlorides, bromides and iodides, of which at least one was under 100 Pa, differed by a mean 0.8 powers of ten (6% of the free energy of vaporisation), and Mo's and Rh's fluorides by up to 4.", "crowding": "A fragment's binding weakens as in DFT's layers of it, or of one with the same two or more atoms other than H, and steeply beyond the densest, which a small cell can make too sharp for a large ligand. Any other, and NH3, is raised by the layer's spreading pressure times its van der Waals footprint, and if it's volatile by at most its binding. Any attraction in DFT's layers is left out, unless single atoms gather into islands. A gas with a calculated vapour pressure counts as volatile above 1e-4 Pa, a sharp switch that can itself start or stop the growth. Only this cycle's own layers lend their curves, so another cycle on this face may crowd the same fragment differently. A molecule that may lie on top of the layer takes almost no room, so one that evaporates slowly can pile up past a layer. A metal complex's saddle is raised as its reactants are, and any other by the mean of its two sides. There are no hydrogen bonds between unlike species, so NH3 and H2O are hindered too much. In 5678 of our rev-vdW-DF2 calculations of a fragment or a saddle in a layer of another, made after this rule was chosen, the mean rise was 0.52 eV, and 0.80 eV by this rule, whose mean error was 0.50 eV (77% of the rises' mean size). 40% of those layers were of O, CO, Cl or F, and 75% on pure metals. A full layer can jam, since a step's products need their whole size in it, which can give a false lack of growth. Growth can be very sensitive to those sizes: making one residue 7% smaller cut one cycle's a hundredfold, and giving fragments that differ only in H their own sizes, in place of one, moved some onsets by over 200 K, in several functionals alike. The model also assumes that H crowds only H, that bare metal atoms crowd only each other, that a co-reactant's own O, N, halogen, Si, B, Al or Zn species crowd only each other (but for O beside a halide or oxide precursor), and that all the rest crowd each other. In DFT's layers those groups do crowd each other. The assumption stands in for a real layer's defects and for reactions on top of it, so the groups' amounts can add up to more than a real face holds. One further run has a single group. Where a layer was calculated in two cells, and its lone fragment binds more strongly in the wider one than in the narrower, that gain is left out, as is any smaller repulsion."}, "checks_against_measurements": ["This model missed our pass mark against published processes (70% of each outcome right, and temperatures within 50 K, better than guessing their median and 75% in order). So did an earlier version, whose cases guided its changes. It ran at its own doses, on flat faces, and is fitted to no case, but wasn't built blind to any. Growth counted, self-limited or not, at any temperature that the paper tried, unless one foreign solid stayed favoured. The figures are rev-vdW-DF2's. Its new cases are too few for a pass. Of 6 processes that grew the metal, it grew it in 3, but all of those are just old cases with one more dose. In 6 that grew an oxide or a nitride, it grew no metal, but nothing else either. For 7 precursors, its temperatures of decomposition were a mean 219 K from the published ones (42% of the absolute temperature; +162 K with its sign), or 120 K (23%; +40 K) if their carbon can become graphite, against 85 K for guessing their median. Many of the published ones are only upper bounds, and one is disputed. On the old cases, which are no test of the changes, it grew the metal in 19 of the 24 that did (RPBE in 4, and rev-vdW-DF2 in 2 if every adsorbate crowds every other), and wrongly in 3 of the 11 that didn't. It was off by 78 K (16%; +58 K) in 18 lowest reported temperatures of growth, against 47 K for guessing, and by 267 K (50%; +255 K) in 8 of decomposition, or 126 K (24%; +37 K) with graphite, against 86 K. Temperatures outside 50 to 650 °C count as those ends, and without graphite 9 of the 15 precursors didn't decompose below 650 °C. Most of the processes that grew the metal burn the ligands of Ru, Rh or Ir, and none confirms the model's growth from a chloride, or of a silicide or an aluminide.", "Against the tabulated enthalpies of 26 whole reactions of 12 precursors (halides, carbonyls and RuO₄), for each molecule of precursor, the mean absolute error was 1.57 eV (47% of the mean size) in rev-vdW-DF2, 1.59 (47%) in r²SCAN+rVV10, 1.94 (57%) in optB88-vdW and 1.76 (52%) in RPBE. Every one was too far uphill in every method, so the methods' spread doesn't show this error. VASP repeated three of them in all but RPBE, and was a further 0.05 to 0.36 eV uphill (2% to 13% of the error). In rev-vdW-DF2, 93 differences between them of over 0.3 eV (5.1 on average) were 15% off, and 95% had the right sign. So rev-vdW-DF2 missed our pass mark (0.5 eV and 15%). For 3 that burn two precursors' ligands, the mean absolute error was 5.53 eV (8.9% of the mean size) in rev-vdW-DF2, 4.46 (7.1%) in r²SCAN+rVV10, 5.67 (9.1%) in optB88-vdW and 4.88 (7.8%) in RPBE. So rev-vdW-DF2 missed our pass mark (the same).", "Against 15 barriers of small molecules on Ru, Rh, Ir and NiAl, derived from measurements (three are those of functionals that match molecular beams, one of them RPBE), the mean absolute error was 0.41 eV (46% of the mean size) in rev-vdW-DF2, 0.50 (55%) in r²SCAN+rVV10, 0.35 (39%) in optB88-vdW and 0.16 (18%) in RPBE. On average rev-vdW-DF2 put the 7 from the gas 0.56 eV (77%) too low, the 5 splittings on the surface 0.29 eV (31%) too low and the 3 recombinations 0.28 eV (22%) too high. In rev-vdW-DF2, 29 differences between them of over 0.2 eV (0.87 on average) were 58% off, and 86% had the right sign. So rev-vdW-DF2 missed our pass mark (0.2 eV and 25%, with differences under 50% off and 85% right in sign). RPBE met it. Trends between faces are barely tested. No measured case had a halogen, a precursor or a large ligand, or was on Mo or a silicide.", "Against 9 binding energies of H, O and small molecules on Ru, Rh and Ir, derived from measurements, the mean absolute error was 0.33 eV (29% of the mean size) in rev-vdW-DF2, 0.49 (43%) in r²SCAN+rVV10, 0.33 (29%) in optB88-vdW and 0.29 (25%) in RPBE. In rev-vdW-DF2, all of them were too strong. RPBE's error is mostly that of NH₃ and two alkanes, which it binds too weakly or not at all. In rev-vdW-DF2, 7 differences between them of over 0.2 eV (0.61 on average) were 25% off, and 100% had the right sign. So rev-vdW-DF2 missed our pass mark (0.2 eV and 25%, with differences under 50% off and 85% right in sign). Trends between faces are barely tested. No measured case had a halogen, a precursor or a large ligand, or was on Mo or a compound."], "this_network": {"fragments": 98, "steps": {"with a saddle": 142, "with no saddle on their lowest proposed path": 1, "with an estimated top": 4, "dropped, since a fragment of theirs falls apart by itself": 1}, "layers": 17}, "how_steps_are_given": "Each functional's list is the reaction energy and the barrier (electronic, in eV), and log10 of the rate constant per second at 200, 300 and 400 °C. All are for the bare face, and count from reactants that lie apart, so crowding changes them. A rate is the constant times each reactant's coverage, and a landing's is for one site at its dose's pressure. The bonds and the prefactor are rev-vdW-DF2's, and the prefactor goes with the electronic barrier at 300 °C. The lists of fastest steps rank only scissions, chosen transfers and desorption, and not additions or most other reverse steps, which may be faster.", "cycle": {"simulation": "rev-vdW-DF2's at 400 °C", "outcome": "etching, with solid TiC favoured; a dose converts or removes nearly all of the main solid within reach, so the amounts may depend on that assumed depth", "route": "A closed route for one unit of film, which doesn't run at any useful rate. It's pieced together from the commonest steps in any of that simulation's cycles, with a preference for taking up a co-reactant and for ordinary by-products.", "net": {"reaction": "Ti(N(CH3)2)3Cp(g) + 3/2 [AlI3]2(g) + 11/2 H2(g) → Al3Ti(s) + 3 CH3NCH2(g) + 5/2 C2H4(g) + 9 HI(g)", "electronic energy, and free energy at 200, 300 and 400 °C with each gas at 1 bar, in eV": {"rev-vdW-DF2": [13.89, 8.36, 7.31, 6.28], "r²SCAN+rVV10": [14.8, 9.27, 8.22, 7.19], "optB88-vdW": [14.69, 9.16, 8.11, 7.08], "RPBE": [11.62, 6.08, 5.04, 4.01]}, "agreement": "The functionals agree on the sign at 300 °C, where they differ by up to 3.18 eV, or 44% of its mean size.", "by_other_methods": {"about": "Enthalpy at 298 K, partly from measurement. The gases and the solid's free atoms are in each method, in Gaussians, with rev-vdW-DF2's vibrations. The atoms condense by their elements' measured enthalpies of sublimation (CRC Handbook, 2000), and a compound forms from its elements in rev-vdW-DF2. It has no spin–orbit coupling, whose lowering of a heavy atom would put deposition further downhill. No rate or simulation uses it. Against the tabulated enthalpies of 12 reductions of gaseous halides and oxides by H₂, the mean absolute error was 0.46 eV (20% of the mean size) in ωB97M-V, 0.55 (23%) in ωB97M(2) and 0.35 (15%) in CCSD(T). So ωB97M-V missed our pass mark (0.5 eV and 15%). On the 26 reactions by which the slabs' methods were checked, the mean absolute error was 0.72 eV (21% of the mean size) in ωB97M-V, 0.85 (25%) in ωB97M(2) and 0.32 (9.4%) in CCSD(T). On the 3 that burn ligands, the mean absolute error was 1.68 eV (2.7% of the mean size) in ωB97M-V, 1.68 (2.7%) in ωB97M(2) and 0.32 (2.1%) in CCSD(T) (on the 1 that gave a value). No scored case had Rh or Ir.", "enthalpy_at_25_°C_eV": {"CCSD(T)": 13.99, "ωB97M-V": 13.17, "ωB97M(2)": 14.02}}}, "doses": [{"dose": "Ti(N(CH3)2)3Cp", "sum": "2 Al3Ti(s) + Ti(N(CH3)2)3Cp(g) + TiI2* → 3 TiAl2(s) + Ti(cyclo[CCHCHCHCH])* + 3 CH3NCH2(g) + 2 H2(g) + 2 I*", "steps": [{"step": "Ti(N(CH3)2)3Cp(g) → Ti(N(CH3)2)3(Cp)*", "rev-vdW-DF2": [-1.11, 0.0, 3.7, 3.7, 3.6], "r²SCAN+rVV10": [-1.19, 0.0, 3.7, 3.7, 3.6], "optB88-vdW": [-1.23, 0.0, 3.7, 3.7, 3.6], "RPBE": [0.56, 0.56, -10.5, -9.2, -8.2]}, {"step": "Ti(N(CH3)2)3(Cp)* → Ti(N(CH3)2)2(Cp)* + N(CH3)2*", "rev-vdW-DF2": [-1.54, 0.58, 5.7, 6.7, 7.5], "r²SCAN+rVV10": [-1.67, 0.39, 7.7, 8.4, 8.9], "optB88-vdW": [-1.45, 0.54, 6.1, 7.1, 7.8], "RPBE": [-1.04, 0.92, 2.1, 3.7, 4.9], "bonds_at_the_saddle": "Ti–N 3.01 Å", "log10_prefactor": 11.8}, {"step": "Ti(N(CH3)2)2(Cp)* → Ti(N(CH3)2)(Cp)* + N(CH3)2*", "rev-vdW-DF2": [-0.46, 0.55, 7.8, 8.8, 9.5], "r²SCAN+rVV10": [-0.41, 0.53, 8.0, 9.0, 9.6], "optB88-vdW": [-0.42, 0.55, 7.8, 8.8, 9.5], "RPBE": [-0.65, 0.41, 9.3, 10.0, 10.5], "bonds_at_the_saddle": "Ti–N 3.85 Å", "log10_prefactor": 13.6}, {"step": "Ti(N(CH3)2)(Cp)* → Ti(Cp)* + N(CH3)2*", "rev-vdW-DF2": [-0.03, 0.88, 4.0, 5.6, 6.8], "r²SCAN+rVV10": [-0.24, 0.81, 4.7, 6.2, 7.2], "optB88-vdW": [-0.03, 0.88, 4.0, 5.6, 6.7], "RPBE": [-0.35, 0.7, 5.9, 7.2, 8.1], "bonds_at_the_saddle": "Ti–N 3.19 Å", "log10_prefactor": 13.3}, {"step": "Ti(Cp)* → Ti(cyclo[CCHCHCHCH])* + H*", "rev-vdW-DF2": [0.64, 1.7, -4.1, -1.2, 0.8], "r²SCAN+rVV10": [0.74, 1.96, -6.8, -3.5, -1.1], "optB88-vdW": [0.63, 1.76, -4.7, -1.8, 0.3], "RPBE": [0.93, 1.9, -6.2, -3.0, -0.7], "bonds_at_the_saddle": "C–H 1.62 Å", "log10_prefactor": 13.7}, {"step": "N(CH3)2* → CH3NCH2* + H*", "times": "3", "rev-vdW-DF2": [0.84, 1.24, 1.4, 3.4, 4.8], "r²SCAN+rVV10": [0.94, 1.33, 0.4, 2.6, 4.1], "optB88-vdW": [0.82, 1.31, 0.6, 2.8, 4.3], "RPBE": [1.16, 1.48, -1.1, 1.3, 3.1], "bonds_at_the_saddle": "C–H 1.60 Å", "log10_prefactor": 14.3}, {"step": "CH3NCH2* → CH3NCH2(g)", "times": "3", "rev-vdW-DF2": [1.36, 1.36, 4.2, 6.6, 8.2], "r²SCAN+rVV10": [1.42, 1.42, 3.6, 6.1, 7.8], "optB88-vdW": [1.43, 1.43, 3.5, 6.0, 7.8], "RPBE": [0.39, 0.39, 13.0, 13.1, 13.1], "log10_prefactor": 18.6}, {"step": "TiI2* → TiI* + I*", "rev-vdW-DF2": [0.56, 0.68, 5.0, 6.2, 7.1], "r²SCAN+rVV10": [0.5, 0.68, 4.9, 6.2, 7.1], "optB88-vdW": [0.55, 0.65, 5.3, 6.5, 7.3], "RPBE": [0.33, 0.6, 5.9, 7.0, 7.8], "bonds_at_the_saddle": "Ti–I 4.71 Å", "log10_prefactor": 12.2}, {"step": "TiI* → Ti* + I*", "rev-vdW-DF2": [0.76, 0.85, 3.4, 4.9, 6.0], "r²SCAN+rVV10": [0.86, 0.98, 2.0, 3.8, 5.0], "optB88-vdW": [0.76, 0.83, 3.5, 5.1, 6.1], "RPBE": [0.89, 0.95, 2.2, 4.0, 5.2], "bonds_at_the_saddle": "Ti–I 4.96 Å", "log10_prefactor": 12.4}, {"step": "2 H* → H2*", "times": "2", "note": "Its top is the highest of several saddles.", "rev-vdW-DF2": [0.25, 0.7, 6.2, 7.6, 8.6], "r²SCAN+rVV10": [0.32, 0.78, 5.4, 7.0, 8.1], "optB88-vdW": [0.21, 0.68, 6.4, 7.8, 8.8], "RPBE": [-0.02, 0.54, 7.9, 9.1, 9.9], "bonds_at_the_saddle": "H–H 0.78 Å", "log10_prefactor": 13.8}, {"step": "H2* → H2(g)", "times": "2", "rev-vdW-DF2": [0.05, 0.05, 11.3, 11.2, 11.1], "r²SCAN+rVV10": [0.05, 0.05, 11.3, 11.2, 11.2], "optB88-vdW": [0.06, 0.06, 11.1, 11.1, 11.0], "RPBE": [-0.01, 0.0, 11.9, 11.8, 11.6], "log10_prefactor": 11.7}, {"step": "Ti* → Ti(s)", "reaction_energy_eV": {"rev-vdW-DF2": -0.8, "r²SCAN+rVV10": -0.58, "optB88-vdW": -0.79, "RPBE": -0.67}}, {"step": "Al3Ti(s) → TiAl2(s) + Al*", "times": "2", "reaction_energy_eV": {"rev-vdW-DF2": 0.32, "r²SCAN+rVV10": 0.39, "optB88-vdW": 0.29, "RPBE": 0.32}}, {"step": "1/2 Ti(s) + Al* → 1/2 TiAl2(s)", "times": "2", "reaction_energy_eV": {"rev-vdW-DF2": -0.69, "r²SCAN+rVV10": -0.79, "optB88-vdW": -0.66, "RPBE": -0.66}}]}, {"dose": "AlI3", "sum": "3 TiAl2(s) + 3/2 [AlI3]2(g) → 3 Al3Ti(s) + 9 I*", "steps": [{"step": "[AlI3]2(g) → 2 AlI3*", "times": "3/2", "rev-vdW-DF2": [-3.86, 0.0, 3.1, 1.4, 0.2], "r²SCAN+rVV10": [-3.81, 0.0, 4.0, 2.5, 1.1], "optB88-vdW": [-3.72, 0.0, 3.4, 1.7, 0.4], "RPBE": [-2.08, 0.0, -0.9, -1.9, -2.6]}, {"step": "AlI3* → AlI2* + I*", "times": "3", "rev-vdW-DF2": [-0.03, 0.01, 12.2, 12.2, 12.2], "r²SCAN+rVV10": [-0.06, 0.0, 12.2, 12.2, 12.2], "optB88-vdW": [-0.04, 0.0, 12.2, 12.2, 12.2], "RPBE": [-0.14, 0.0, 12.2, 12.2, 12.2], "bonds_at_the_saddle": "Al–I 3.01 Å", "log10_prefactor": 12.3}, {"step": "AlI2* → AlI* + I*", "times": "3", "rev-vdW-DF2": [0.3, 0.3, 9.8, 10.2, 10.6], "r²SCAN+rVV10": [0.29, 0.29, 9.6, 10.1, 10.5], "optB88-vdW": [0.29, 0.29, 9.9, 10.3, 10.6], "RPBE": [0.2, 0.23, 10.0, 10.4, 10.7], "bonds_at_the_saddle": "Al–I 3.38 Å", "log10_prefactor": 12.9}, {"step": "AlI* → Al* + I*", "times": "3", "rev-vdW-DF2": [0.14, 0.52, 7.0, 7.9, 8.6], "r²SCAN+rVV10": [0.19, 0.62, 5.8, 7.0, 7.8], "optB88-vdW": [0.15, 0.52, 6.9, 7.9, 8.5], "RPBE": [0.2, 0.57, 6.4, 7.5, 8.2], "bonds_at_the_saddle": "Al–I 3.02 Å", "log10_prefactor": 12.5}, {"step": "TiAl2(s) + Al* → Al3Ti(s)", "times": "3", "reaction_energy_eV": {"rev-vdW-DF2": -0.32, "r²SCAN+rVV10": -0.39, "optB88-vdW": -0.29, "RPBE": -0.32}}]}, {"dose": "H2", "sum": "Ti(cyclo[CCHCHCHCH])* + 15/2 H2(g) + 11 I* → TiI2* + 5/2 C2H4(g) + 9 HI(g)", "steps": [{"step": "Ti(cyclo[CCHCHCHCH])* → Ti* + cyclo[CCHCHCHCH]*", "rev-vdW-DF2": [1.87, 2.01, -7.8, -4.1, -1.4], "r²SCAN+rVV10": [1.96, 2.1, -8.7, -4.8, -2.1], "optB88-vdW": [1.81, 1.95, -7.1, -3.5, -0.9], "RPBE": [1.87, 1.95, -7.1, -3.5, -1.0], "bonds_at_the_saddle": "Ti–C 3.55 Å", "log10_prefactor": 13.6}, {"step": "cyclo[CCHCHCHCH]* → cyclo[CCCHCHCH]* + H*", "rev-vdW-DF2": [-0.14, 0.92, 4.7, 6.1, 7.1], "r²SCAN+rVV10": [-0.17, 1.07, 3.1, 4.8, 6.0], "optB88-vdW": [-0.07, 0.99, 3.9, 5.5, 6.6], "RPBE": [0.19, 1.23, 1.4, 3.4, 4.9], "bonds_at_the_saddle": "C–H 1.39 Å", "log10_prefactor": 14.2}, {"step": "cyclo[CCCHCHCH]* → CCHCHCHC*", "rev-vdW-DF2": [0.36, 0.56, 7.5, 8.5, 9.2], "r²SCAN+rVV10": [0.41, 0.64, 6.6, 7.8, 8.6], "optB88-vdW": [0.35, 0.49, 8.2, 9.1, 9.7], "RPBE": [0.61, 0.61, 6.8, 8.0, 8.9], "bonds_at_the_saddle": "C–C 2.10 Å", "log10_prefactor": 13.4}, {"step": "CCHCHCHC* → CHCHC* + CHC*", "rev-vdW-DF2": [0.39, 1.22, 0.8, 2.9, 4.4], "r²SCAN+rVV10": [0.36, 1.29, 0.0, 2.3, 3.9], "optB88-vdW": [0.29, 1.16, 1.4, 3.4, 4.9], "RPBE": [0.49, 1.27, 0.2, 2.5, 4.1], "bonds_at_the_saddle": "C–C 2.16 Å", "log10_prefactor": 13.6}, {"step": "CHCHC* → CCHC* + H*", "rev-vdW-DF2": [0.21, 1.04, 3.6, 5.3, 6.5], "r²SCAN+rVV10": [0.29, 1.17, 2.1, 4.1, 5.5], "optB88-vdW": [0.2, 1.07, 3.3, 5.0, 6.3], "RPBE": [0.38, 1.18, 2.0, 4.0, 5.4], "bonds_at_the_saddle": "C–H 1.58 Å", "log10_prefactor": 14.4}, {"step": "CCHC* → CCC* + H*", "rev-vdW-DF2": [-0.05, 1.43, -0.7, 1.8, 3.5], "r²SCAN+rVV10": [-0.15, 1.52, -1.5, 1.1, 2.9], "optB88-vdW": [-0.06, 1.46, -1.0, 1.5, 3.3], "RPBE": [0.0, 1.5, -1.4, 1.2, 3.0], "bonds_at_the_saddle": "C–H 1.32 Å", "log10_prefactor": 14.4}, {"step": "CCC* → C2* + C*", "rev-vdW-DF2": [1.58, 2.37, -11.4, -7.0, -4.0], "r²SCAN+rVV10": [1.74, 2.62, -14.0, -9.2, -5.9], "optB88-vdW": [1.57, 2.35, -11.2, -6.9, -3.9], "RPBE": [1.68, 2.6, -13.8, -9.1, -5.7], "bonds_at_the_saddle": "C–C 2.04 Å", "log10_prefactor": 13.8}, {"step": "H2(g) → H2*", "times": "15/2", "rev-vdW-DF2": [-0.05, 0.0, 5.8, 5.7, 5.7], "r²SCAN+rVV10": [-0.05, 0.0, 5.8, 5.7, 5.7], "optB88-vdW": [-0.06, 0.0, 5.8, 5.7, 5.7], "RPBE": [0.01, 0.01, 5.8, 5.7, 5.7]}, {"step": "H2* → 2 H*", "times": "15/2", "note": "Its top is the highest of several saddles.", "rev-vdW-DF2": [-0.25, 0.45, 5.3, 6.2, 6.7], "r²SCAN+rVV10": [-0.32, 0.46, 5.3, 6.2, 6.7], "optB88-vdW": [-0.21, 0.47, 5.2, 6.0, 6.6], "RPBE": [0.02, 0.55, 4.3, 5.3, 6.0], "bonds_at_the_saddle": "H–H 0.78 Å", "log10_prefactor": 10.2}, {"step": "C2* + H* → CHC*", "rev-vdW-DF2": [-0.48, 0.65, 6.4, 7.6, 8.5], "r²SCAN+rVV10": [-0.54, 0.67, 6.1, 7.4, 8.3], "optB88-vdW": [-0.47, 0.63, 6.6, 7.8, 8.6], "RPBE": [-0.53, 0.58, 7.2, 8.3, 9.0], "bonds_at_the_saddle": "C–H 1.83 Å", "log10_prefactor": 13.3}, {"step": "Ti* + I* → TiI*", "rev-vdW-DF2": [-0.76, 0.09, 11.2, 11.4, 11.5], "r²SCAN+rVV10": [-0.86, 0.12, 10.9, 11.1, 11.3], "optB88-vdW": [-0.76, 0.07, 11.5, 11.6, 11.7], "RPBE": [-0.89, 0.06, 11.5, 11.6, 11.7], "bonds_at_the_saddle": "Ti–I 4.96 Å", "log10_prefactor": 12.2}, {"step": "TiI* + I* → TiI2*", "rev-vdW-DF2": [-0.56, 0.12, 11.0, 11.2, 11.4], "r²SCAN+rVV10": [-0.5, 0.18, 10.3, 10.7, 10.9], "optB88-vdW": [-0.55, 0.1, 11.3, 11.4, 11.6], "RPBE": [-0.33, 0.27, 9.5, 10.0, 10.3], "bonds_at_the_saddle": "Ti–I 4.71 Å", "log10_prefactor": 12.3}, {"step": "C* + H* → CH*", "times": "1/2", "rev-vdW-DF2": [-0.78, 0.44, 8.9, 9.7, 10.3], "r²SCAN+rVV10": [-0.83, 0.5, 8.3, 9.2, 9.9], "optB88-vdW": [-0.74, 0.45, 8.9, 9.7, 10.3], "RPBE": [-0.88, 0.42, 9.1, 9.9, 10.5], "bonds_at_the_saddle": "C–H 1.82 Å", "log10_prefactor": 13.6}, {"step": "CH* + C* → CHC*", "times": "1/2", "rev-vdW-DF2": [-0.39, 0.48, 7.8, 8.7, 9.3], "r²SCAN+rVV10": [-0.35, 0.58, 6.8, 7.9, 8.6], "optB88-vdW": [-0.33, 0.45, 8.2, 9.0, 9.6], "RPBE": [-0.49, 0.41, 8.5, 9.3, 9.9], "bonds_at_the_saddle": "C–C 2.23 Å", "log10_prefactor": 12.9}, {"step": "CHC* + H* → CH2C*", "times": "5/2", "rev-vdW-DF2": [-0.49, 0.72, 5.7, 7.1, 8.0], "r²SCAN+rVV10": [-0.5, 0.76, 5.3, 6.8, 7.8], "optB88-vdW": [-0.52, 0.71, 5.9, 7.2, 8.1], "RPBE": [-0.69, 0.61, 7.0, 8.1, 8.9], "bonds_at_the_saddle": "C–H 1.82 Å", "log10_prefactor": 13.4}, {"step": "CH2C* + H* → CH2CH*", "times": "5/2", "rev-vdW-DF2": [-0.01, 0.44, 8.9, 9.7, 10.2], "r²SCAN+rVV10": [-0.07, 0.43, 9.0, 9.8, 10.3], "optB88-vdW": [0.02, 0.46, 8.7, 9.5, 10.1], "RPBE": [-0.11, 0.34, 10.0, 10.6, 11.0], "bonds_at_the_saddle": "C–H 1.73 Å", "log10_prefactor": 13.5}, {"step": "CH2CH* + H* → C2H4*", "times": "5/2", "rev-vdW-DF2": [-0.11, 0.75, 5.1, 6.6, 7.6], "r²SCAN+rVV10": [-0.08, 0.79, 4.8, 6.3, 7.3], "optB88-vdW": [-0.17, 0.72, 5.5, 6.9, 7.8], "RPBE": [-0.34, 0.5, 7.9, 8.8, 9.5], "bonds_at_the_saddle": "C–H 1.54 Å", "log10_prefactor": 13.2}, {"step": "C2H4* → C2H4(g)", "times": "5/2", "rev-vdW-DF2": [0.48, 0.48, 12.0, 12.8, 13.1], "r²SCAN+rVV10": [0.52, 0.52, 11.6, 12.5, 13.1], "optB88-vdW": [0.5, 0.5, 11.8, 12.6, 13.1], "RPBE": [-0.17, 0.0, 13.0, 13.1, 13.1], "log10_prefactor": 17.0}, {"step": "H* + I* → HI*", "times": "9", "rev-vdW-DF2": [1.43, 1.43, -1.7, 0.9, 2.8], "r²SCAN+rVV10": [1.56, 1.56, -3.1, -0.2, 1.8], "optB88-vdW": [1.44, 1.44, -1.9, 0.7, 2.6], "RPBE": [1.28, 1.31, -0.5, 1.8, 3.5], "bonds_at_the_saddle": "I–H 1.74 Å", "log10_prefactor": 13.5}, {"step": "HI* → HI(g)", "times": "9", "rev-vdW-DF2": [0.3, 0.3, 11.6, 12.0, 12.3], "r²SCAN+rVV10": [0.28, 0.28, 11.9, 12.2, 12.5], "optB88-vdW": [0.34, 0.34, 11.2, 11.7, 12.0], "RPBE": [-0.02, 0.0, 13.0, 13.1, 13.1], "log10_prefactor": 14.7}]}]}, "competing_reactions": {"fastest_steps_of_each_reactant_and_ligand": {"Ti(N(CH3)2)3(Cp)*": [{"step": "Ti(N(CH3)2)3(Cp)* → Ti(N(CH3)2)3Cp(g)", "rev-vdW-DF2": [1.11, 1.11, 9.5, 11.3, 12.6], "r²SCAN+rVV10": [1.19, 1.19, 8.6, 10.5, 11.9], "optB88-vdW": [1.23, 1.23, 8.1, 10.2, 11.6], "RPBE": [-0.56, 0.0, 13.0, 13.1, 13.1], "log10_prefactor": 21.0}, {"step": "Ti(N(CH3)2)3(Cp)* → Ti(N(CH3)2)2(Cp)* + N(CH3)2*", "values": "as above"}, {"step": "Ti(N(CH3)2)3(Cp)* → Ti(cyclo[CCHCHCHCH])(N(CH3)2)3* + H*", "rev-vdW-DF2": [0.02, 1.06, 2.7, 4.4, 5.6], "r²SCAN+rVV10": [0.06, 1.11, 2.2, 4.0, 5.3], "optB88-vdW": [0.03, 1.18, 1.5, 3.4, 4.8], "RPBE": [0.52, 1.76, -4.7, -1.7, 0.4], "bonds_at_the_saddle": "C–H 1.39 Å", "log10_prefactor": 13.7}], "AlI3*": [{"step": "AlI3* → AlI2* + I*", "values": "as above"}, {"step": "AlI3* → AlI3(g)", "rev-vdW-DF2": [2.43, 2.43, -8.1, -3.8, -0.8], "r²SCAN+rVV10": [2.47, 2.47, -8.6, -4.2, -1.1], "optB88-vdW": [2.38, 2.38, -7.5, -3.3, -0.4], "RPBE": [1.36, 1.36, 3.3, 5.7, 7.3], "log10_prefactor": 17.6}], "H2*": [{"step": "H2* → H2(g)", "values": "as above"}, {"step": "H2* → 2 H*", "values": "as above"}], "N(CH3)2*": [{"step": "N(CH3)2* → CH3NCH2* + H*", "values": "as above"}], "(Cp)*": [{"step": "(Cp)* → cyclo[CCHCHCHCH]* + H*", "rev-vdW-DF2": [0.5, 1.02, 3.6, 5.2, 6.3], "r²SCAN+rVV10": [0.49, 1.0, 3.8, 5.3, 6.4], "optB88-vdW": [0.48, 1.1, 2.7, 4.4, 5.6], "RPBE": [0.67, 1.22, 1.5, 3.4, 4.8], "bonds_at_the_saddle": "C–H 1.64 Å", "log10_prefactor": 14.1}]}, "the_precursor_alone": {"about": "One dose and purge of the precursor on the clean face at 400 °C, in rev-vdW-DF2's simulation.", "gases_given_off_less_taken_up_per_nm2": {"H2(g)": 3.1, "Ti(N(CH3)2)3Cp(g)": -0.32, "CH3NCH2(g)": 0.0083}, "left_on_each_nm2": {"N*": 0.95, "CCC*": 0.68, "Al*": 0.28, "Ti(cyclo[CCHCHCHCH])*": 0.24, "C*": 0.17}, "one_of_its_routes": "Ti(N(CH3)2)3Cp(g) → Ti(cyclo[CCHCHCHCH])* + 2 CCC* + 19/2 H2(g) + 3 N*", "steps": [{"step": "Ti(N(CH3)2)3Cp(g) → Ti(N(CH3)2)3(Cp)*", "values": "as above"}, {"step": "Ti(N(CH3)2)3(Cp)* → Ti(N(CH3)2)2(Cp)* + N(CH3)2*", "values": "as above"}, {"step": "Ti(N(CH3)2)2(Cp)* → Ti(N(CH3)2)(Cp)* + N(CH3)2*", "values": "as above"}, {"step": "Ti(N(CH3)2)(Cp)* → Ti(Cp)* + N(CH3)2*", "values": "as above"}, {"step": "Ti(Cp)* → Ti(cyclo[CCHCHCHCH])* + H*", "values": "as above"}, {"step": "N(CH3)2* → CH3NCH2* + H*", "times": "3", "values": "as above"}, {"step": "CH3NCH2* → CH3NCH* + H*", "times": "3", "rev-vdW-DF2": [0.15, 0.51, 9.1, 9.9, 10.4], "r²SCAN+rVV10": [0.17, 0.53, 8.8, 9.6, 10.2], "optB88-vdW": [0.19, 0.57, 8.5, 9.3, 9.9], "RPBE": [0.29, 0.61, 8.0, 9.0, 9.6], "bonds_at_the_saddle": "C–H 1.57 Å", "log10_prefactor": 14.3}, {"step": "CH3NCH* → CH3N* + CH*", "times": "3", "rev-vdW-DF2": [-0.99, 0.56, 7.9, 8.9, 9.6], "r²SCAN+rVV10": [-1.11, 0.53, 8.3, 9.2, 9.8], "optB88-vdW": [-1.06, 0.55, 8.0, 9.0, 9.6], "RPBE": [-0.87, 0.65, 7.0, 8.1, 8.9], "bonds_at_the_saddle": "C–N 1.87 Å", "log10_prefactor": 13.8}, {"step": "CH3N* → CH2N* + H*", "times": "3", "rev-vdW-DF2": [0.53, 1.07, 2.7, 4.5, 5.7], "r²SCAN+rVV10": [0.57, 1.13, 2.1, 3.9, 5.2], "optB88-vdW": [0.59, 1.13, 2.1, 4.0, 5.3], "RPBE": [0.72, 1.25, 0.8, 2.9, 4.4], "bonds_at_the_saddle": "C–H 1.67 Å", "log10_prefactor": 13.9}, {"step": "CH2N* → HCN* + H*", "times": "3", "rev-vdW-DF2": [0.63, 1.15, 2.1, 4.0, 5.3], "r²SCAN+rVV10": [0.74, 1.26, 1.0, 3.1, 4.5], "optB88-vdW": [0.61, 1.16, 2.0, 3.9, 5.2], "RPBE": [0.87, 1.36, -0.2, 2.1, 3.7], "bonds_at_the_saddle": "C–H 1.63 Å", "log10_prefactor": 14.1}, {"step": "HCN* → CH* + N*", "times": "3", "rev-vdW-DF2": [-0.64, 0.52, 8.1, 9.0, 9.6], "r²SCAN+rVV10": [-0.76, 0.49, 8.4, 9.2, 9.8], "optB88-vdW": [-0.71, 0.49, 8.4, 9.2, 9.9], "RPBE": [-0.61, 0.43, 9.0, 9.8, 10.3], "bonds_at_the_saddle": "C–N 1.90 Å", "log10_prefactor": 13.6}, {"step": "CH* → C* + H*", "times": "4", "rev-vdW-DF2": [0.78, 1.22, 1.5, 3.6, 5.0], "r²SCAN+rVV10": [0.83, 1.34, 0.3, 2.6, 4.2], "optB88-vdW": [0.74, 1.19, 1.8, 3.8, 5.3], "RPBE": [0.88, 1.3, 0.7, 2.9, 4.4], "bonds_at_the_saddle": "C–H 1.82 Å", "log10_prefactor": 14.3}, {"step": "CH* + C* → CHC*", "times": "2", "values": "as above"}, {"step": "CHC* → C2* + H*", "times": "2", "rev-vdW-DF2": [0.48, 1.13, 2.6, 4.5, 5.9], "r²SCAN+rVV10": [0.54, 1.21, 1.8, 3.8, 5.3], "optB88-vdW": [0.47, 1.1, 3.0, 4.9, 6.2], "RPBE": [0.53, 1.1, 3.0, 4.8, 6.1], "bonds_at_the_saddle": "C–H 1.83 Å", "log10_prefactor": 14.5}, {"step": "C2* + C* → CCC*", "times": "2", "rev-vdW-DF2": [-1.58, 0.79, 4.4, 5.9, 6.9], "r²SCAN+rVV10": [-1.74, 0.88, 3.5, 5.1, 6.3], "optB88-vdW": [-1.57, 0.78, 4.5, 6.0, 7.0], "RPBE": [-1.68, 0.93, 3.0, 4.7, 5.9], "bonds_at_the_saddle": "C–C 2.04 Å", "log10_prefactor": 12.9}, {"step": "2 H* → H2*", "times": "19/2", "values": "as above"}, {"step": "H2* → H2(g)", "times": "19/2", "values": "as above"}]}, "by_thermodynamics": {"about": "Each reactant's most favourable overall reaction by itself or with the film, whatever its rate, among the calculated solids and this network's gases, by rev-vdW-DF2's free energy at 300 °C.", "Ti(N(CH3)2)3Cp": {"reaction": "10 Al3Ti(s) + Ti(N(CH3)2)3Cp(g) → 3 AlN(s) + 11 TiC(s) + 27 Al(s) + 23/2 H2(g)", "electronic energy, and free energy at 200, 300 and 400 °C with each gas at 1 bar, in eV": {"rev-vdW-DF2": [-9.71, -18.32, -19.54, -20.78], "r²SCAN+rVV10": [-9.84, -18.44, -19.67, -20.91], "optB88-vdW": [-10.56, -19.16, -20.39, -21.63], "RPBE": [-4.53, -13.14, -14.36, -15.6]}, "agreement": "The functionals agree on the sign at 300 °C, where they differ by up to 6.03 eV, or 33% of its mean size."}, "AlI3": "none", "H2": "none"}, "decomposition_in_the_gas": {"method": "Single points in Gaussian bases in our DFT code, on PBE0-D3(BJ) structures, for the single steps that a search with the learned potential OrbMol-v2 found likeliest. Saddles have transition-state theory's rates, and bonds that break without one a ceiling, from rejoining at every collision. The rates are for 10 Pa of the vapour in 100 Pa of N2, and are forward ones alone, so less is lost where the products rejoin. Surfaces, chains and routes of several steps aren't counted, and can be far faster. Against 5 measured rates of silanes' and aluminium alkyls' eliminations at high pressure, the rates were off by a mean factor of 18.1 in ωB97M-V, 19.8 in PBE0-D3(BJ) and 86.0 in r²SCAN-D4. As free-energy barriers, in ωB97M-V, 8 differences between them of over 0.2 eV (0.68 on average) were 29% off, and 100% had the right sign. So ωB97M-V missed our pass mark (tenfold, with differences under 50% off and 85% right in sign). No transition metal's rate was checked, nor the slowing at low pressure. These rates aren't in the simulation.", "Ti(N(CH3)2)3Cp": {"fastest_at_400_°C": "Ti(N(CH3)2)3Cp → Ti(CH3NCH2)(N(CH3)2)Cp + HN(CH3)2", "log10 of the calculated channels' forward rate per second at 200, 300 and 400 °C": {"ωB97M-V": [-1.6, 0.9, 2.6], "PBE0-D3(BJ)": [-0.1, 2.1, 3.7], "r²SCAN-D4": [-0.2, 2.0, 3.6], "ωB97M(2)": [-1.1, 1.2, 2.9], "CCSD(T)": [-1.4, 1.0, 2.8]}}, "AlI3": {"fastest_at_400_°C": "AlI3 → AlI2 + I", "log10 of a ceiling on the calculated channels' forward rate per second at 200, 300 and 400 °C": {"ωB97M-V": [-21.0, -15.3, -11.3], "PBE0-D3(BJ)": [-20.9, -15.2, -11.2], "r²SCAN-D4": [-20.4, -14.8, -10.9], "ωB97M(2)": [-22.0, -16.1, -12.0], "CCSD(T)": [-21.9, -16.1, -12.0]}, "notes_on_the_results": {"doubts": ["The splitting of Al2I6 isn't counted as decomposition. In ωB97M-V, 14.1% of the formula units in 10 Pa are single AlI3 at 100 °C, and 100% at 400 °C. The total lacks their reactions with each other, and the oligomers' own channels."]}}, "H2": {"fastest_at_400_°C": "H2 → 2 H", "log10 of a ceiling on the calculated channels' forward rate per second at 200, 300 and 400 °C": {"ωB97M-V": [-39.8, -31.6, -25.8], "PBE0-D3(BJ)": [-38.0, -30.1, -24.5], "r²SCAN-D4": [-39.4, -31.3, -25.6], "ωB97M(2)": [-39.8, -31.6, -25.8], "CCSD(T)": [-40.2, -31.9, -26.1]}}}}, "simulated_growth": {"about": "Simulated every 25 °C. Growth is the metal's atoms a nm² in the last cycle, and counts from 0.15. It's unlimited, as in chemical vapour deposition, if it's over 30 or if a dose of the precursor by itself still deposits over a quarter as much after 200 to 1,900 s of it, on the shared steps, which lack any traps or routes that this cycle's add. That deposit may then still be changing, by tenfold or more. What one reactant deposits otherwise is named at about that share, and etching is a net loss of the metal. Such rates assume an endless supply of gas. Self-limited growth needn't be saturated, since the cycle may clear the residues that stop a reactant by itself. A window is where growth is self-limited, the metal's share of the deposit is within 9 at.% of the film's, the precursor doesn't go on depositing with its residues, and no foreign solid is named. One is named only if it's favoured at the end of every dose (in unlimited growth, of the precursor's), among the elements and the incomplete set of compounds, nearly all binary, that were calculated. The face also has to hold over one atom a nm² of each of its foreign elements, even if only in whole ligands, so a solid may be favoured within a window too. Of several, the one that gains most for each of its atoms is named, though another may be more stable. All four functionals put every checked deposition from a halide, a carbonyl or RuO4 too far uphill, by about half of its enthalpy's mean size, so a lack of growth, or etching, may be false even where they agree.", "doubt": "The precursor's carbon has no sink in the model's main runs, so any that stays shuts the face, and limits the growth by assumption. A lack of deposition by the precursor alone, or a window's upper end, is therefore no sign that it's stable. In the other limit, if its carbon can also become graphite with no barrier, which may be too easy, the precursor alone still stops up to 650 °C in rev-vdW-DF2. Other residues, or fragments that don't reach bare C, can still shut the face, so that is no sign of stability either. In rev-vdW-DF2 at 350 to 400 °C a dose converts or removes nearly all of the main solid in the one layer within reach, so with a deeper reach it might go on.", "rev-vdW-DF2": {"outcomes": {"50 to 275 °C": "no growth of Al3Ti, with solid TiC favoured", "300 to 325 °C": "etching, with solid TiC favoured", "350 to 400 °C": "etching, with solid TiC favoured; a dose converts or removes nearly all of the main solid within reach, so the amounts may depend on that assumed depth", "425 to 650 °C": "etching, with solid C favoured; a dose converts or removes nearly all of the main solid within reach, so the amounts may depend on that assumed depth"}, "°C": [100, 150, 200, 250, 300, 350, 400], "Ti in a cycle": [0, 0, 0, -0.036, -0.5, -3.8, -3.8], "Al in a cycle": [-0.019, -0.0098, -0.0053, -0.11, -1.5, -11, -11], "Ti from the precursor alone, with no sink for its carbon": [0, 0, 0, 0, 0, 0.0088, 0], "Ti from the precursor alone, if its residues can form solids, and its carbon graphite, with no barrier": [0, 0, 0, 0, 0, 0.021, 0.018], "still_changing_in_the_last_cycle": "150 °C", "where_the_film_loses_almost_only_Al,_which_can't_last": "50, 100 and 200 °C", "C left in broken ligands by its first dose": [0.41, 3.6, 4.0, 3.5, 3.5, 4.0, 3.4], "at_275_°C_where_the_cycles_give_no_growth": {"left_on_each_nm2": {"N*": 2.8, "CCC*": 1.9, "I*": 1.7, "AlI2*": 1.7}}}, "r²SCAN+rVV10": {"outcomes": {"50 to 275 °C": "no growth of Al3Ti, with solid TiC favoured", "300 to 375 °C": "no growth of Al3Ti, with solid AlN favoured", "400 to 450 °C": "etching, with solid AlN favoured", "475 °C": "etching, with solid AlN favoured; a dose converts or removes nearly all of the main solid within reach, so the amounts may depend on that assumed depth", "500 to 650 °C": "etching, with solid C favoured; a dose converts or removes nearly all of the main solid within reach, so the amounts may depend on that assumed depth"}, "°C": [100, 150, 200, 250, 300, 350, 400], "Ti in a cycle": [0, 0, 0, 0, 0, -0.018, -0.21], "Al in a cycle": [0, -0.012, 0, 0, 0, -0.053, -0.63], "Ti from the precursor alone, with no sink for its carbon": [0, 0, 0, 0, 0, 0, 0.017], "Ti from the precursor alone, if its residues can form solids, and its carbon graphite, with no barrier": [0, 0, 0, 0, 0, 0, 0.029], "still_changing_in_the_last_cycle": "225 °C", "where_the_film_loses_almost_only_Al,_which_can't_last": "150 °C", "C left in broken ligands by its first dose": [0.032, 1.7, 4.5, 5.0, 5.1, 5.3, 5.9], "at_375_°C_where_the_cycles_give_no_growth": {"left_on_each_nm2": {"N*": 3.2, "CCC*": 3.0, "AlI2*": 1.4, "Al*": 0.76}}}, "optB88-vdW": {"outcomes": {"50 to 250 °C": "no growth of Al3Ti, with solid TiC favoured", "275 °C": "etching, with solid TiC favoured", "300 to 325 °C": "etching, with solid TiC favoured; a dose converts or removes nearly all of the main solid within reach, so the amounts may depend on that assumed depth", "350 to 650 °C": "etching, with solid C favoured; a dose converts or removes nearly all of the main solid within reach, so the amounts may depend on that assumed depth"}, "°C": [100, 150, 200, 250, 300, 350, 400], "Ti in a cycle": [0, 0, -0.0073, -0.14, -2.6, -3.8, -3.8], "Al in a cycle": [0, 0, -0.023, -0.41, -7.8, -11, -11], "Ti from the precursor alone, with no sink for its carbon": [0, 0, 0, 0, 0, 0.014, 0], "Ti from the precursor alone, if its residues can form solids, and its carbon graphite, with no barrier": [0, 0, 0, 0, 0, 0.03, 0.028], "where_the_film_loses_almost_only_Al,_which_can't_last": "175 °C", "C left in broken ligands by its first dose": [0.061, 2.7, 5.2, 5.1, 5.3, 7.0, 7.2], "at_250_°C_where_the_cycles_give_no_growth": {"left_on_each_nm2": {"N*": 3.0, "AlI2*": 2.0, "CCC*": 1.9, "I*": 1.4}}}, "RPBE": {"outcomes": {"50 to 225 °C": "no growth of Al3Ti", "250 to 275 °C": "etching", "300 to 650 °C": "etching; a dose converts or removes nearly all of the main solid within reach, so the amounts may depend on that assumed depth"}, "°C": [100, 150, 200, 250, 300, 350, 400], "Ti in a cycle": [0, 0, -0.018, -0.53, -3.8, -3.8, -3.8], "Al in a cycle": [0, 0, -0.054, -1.6, -11, -11, -11], "Ti from the precursor alone, with no sink for its carbon": [0, 0, 0, 0, 0, 0, 0], "Ti from the precursor alone, if its residues can form solids, and its carbon graphite, with no barrier": [0, 0, 0, 0, 0, 0, 0], "C left in broken ligands by its first dose": [0, 0, 0, 0, 0, 0, 0], "at_225_°C_where_the_cycles_give_no_growth": {"left_on_each_nm2": {"Al*": 0.11}}}, "rev-vdW-DF2, if every adsorbate crowds every other": {"50 to 275 °C": "no growth of Al3Ti, with solid TiC favoured", "300 to 325 °C": "etching, with solid TiC favoured", "350 to 425 °C": "etching, with solid TiC favoured; a dose converts or removes nearly all of the main solid within reach, so the amounts may depend on that assumed depth", "450 to 650 °C": "etching, with solid C favoured; a dose converts or removes nearly all of the main solid within reach, so the amounts may depend on that assumed depth"}, "rev-vdW-DF2, if a metal atom can join or leave the film with one halogen, as at a kink": {"50 to 225 °C": "no growth of Al3Ti, with solid TiC favoured", "250 to 275 °C": "etching, with solid TiC favoured", "300 °C": "etching, with solid TiC favoured; a dose converts or removes nearly all of the main solid within reach, so the amounts may depend on that assumed depth", "325 to 650 °C": "etching, with solid C favoured; a dose converts or removes nearly all of the main solid within reach, so the amounts may depend on that assumed depth"}}, "one_simulated_cycle": {"about": "Cycle 100 of rev-vdW-DF2's simulation at 400 °C, on each nm². Only the largest amounts are given.", "doses": [{"dose": "Ti(N(CH3)2)3Cp", "gases_given_off_less_taken_up": {"AlI(g)": 0.9, "AlI3(g)": 0.048, "H2(g)": 0.012}, "left_after_its_purge": {"CCC*": 3.1, "N*": 2.5, "I*": 0.66, "AlI2*": 0.26, "Al*": 0.18, "C*": 0.058}, "change_in_solids": {"Al3Ti(s)": -1.4, "TiAl2(s)": 1.4}}, {"dose": "AlI3", "gases_given_off_less_taken_up": {"AlI(g)": 25, "AlI3(g)": -15, "TiI4(g)": 3.8, "I2(g)": 0.47, "I(g)": 0.078}, "left_after_its_purge": {"I*": 4.4, "CCC*": 3.1, "N*": 2.5, "C*": 0.055}, "change_in_solids": {"Al3Ti(s)": -2.3, "TiAl2(s)": -1.4}}, {"dose": "H2", "gases_given_off_less_taken_up": {"HI(g)": 2.1, "H2(g)": -1.0}, "left_after_its_purge": {"CCC*": 3.1, "N*": 2.5, "I*": 2.3, "C*": 0.053}, "change_in_solids": {}}], "atoms_still_piling_up_in_each_cycle": {"C": 0.014}}, "simulated_window_up_to_400_°C": {"rev-vdW-DF2": "none", "r²SCAN+rVV10": "none", "optB88-vdW": "none", "RPBE": "none", "agreement": "No functional has one.", "rev-vdW-DF2, if every adsorbate crowds every other": "none", "rev-vdW-DF2, if a metal atom can join or leave the film with one halogen, as at a kink": "none"}}